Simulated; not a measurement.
{"formula": "SrMgP2O7", "space_group": "P2_1/c", "property": "refractive index and optical absorption", "method": {"name": "r²SCAN by independent particles, moved to HSE06's gap, without excitons, local fields, phonons or spin–orbit coupling", "program": "dft", "known_error": "In our tests on 54 crystals with direct gaps over 1.2 eV, it missed the refractive index measured below the gap by 3% on average, while Abbe numbers were about a quarter too high, and absorption near the edge was often only half the measured."}, "notes": ["The onsets share the error of HSE06's gap. In our tests on 19 crystals other than halides to which it gave over 6 eV, HSE06 missed the measured gap, mostly an edge of absorption, by 0.65 eV on average, and was usually too narrow.", "The remaining notes are on the crystal's structure and ground state.", "The gap in r²SCAN is typically 20 to 30% too narrow, by our tests."], "structure": {"cell": {"a": 5.312, "b": 8.291, "c": 13.748, "beta": 112.15}, "sites": [["Sr", "4e", 0.0077, 0.1609, 0.2213], ["Mg", "4e", 0.2854, 0.6493, 0.6089], ["P", "4e", 0.3355, 0.2, 0.02], ["P", "4e", 0.4218, 0.0352, 0.6672], ["O", "4e", 0.1081, 0.1892, 0.9123], ["O", "4e", 0.203, 0.0635, 0.7109], ["O", "4e", 0.2748, 0.0966, 0.1007], ["O", "4e", 0.312, 0.6165, 0.7642], ["O", "4e", 0.3239, 0.1143, 0.5526], ["O", "4e", 0.3797, 0.668, 0.4773], ["O", "4e", 0.4734, 0.6409, 0.1534]], "relaxed_in": "r²SCAN", "starting_structure": "a measured one from the Crystallography Open Database"}, "values": {"refractive_index_at_long_wavelengths": 1.6, "electronic_permittivity": 2.55, "refractive_index_at_589_nm": 1.61, "refractive_index_at_589_nm_by_polarisation": {"nearly perpendicular to the ab plane": 1.6, "along b": 1.6, "at 7° from a": 1.62}, "birefringence_at_long_wavelengths": 0.013, "birefringence_at_589_nm": 0.014, "abbe_number": 84, "onset_of_direct_absorption_at_1_per_μm_eV": 8.1, "onset_above_band_gap_eV": 0.71, "onset_of_direct_absorption_at_10_per_μm_eV": 9.07, "direct_absorption_at_589_nm_per_μm": 0, "efficiency_of_an_ideal_solar_cell_0.5_μm_thick_by_direct_absorption_percent": 0.0}, "ground_state": {"method": "r²SCAN", "program": "dft", "energy_above_hull_meV_per_atom": 0, "magnetic_order": "none"}, "notes_on_the_results": {"notes": ["Every transition is moved up by 1.13 eV, which makes the least direct gap 7.39 eV, as in HSE06. That is also its band gap.", "The transition across r²SCAN's least direct gap, at Γ, is forbidden or nearly so: its Kane energy 2|p|²/m is under 0.01 eV. The first transition at that point whose mean Kane energy is 1 eV or more lies 1.36 eV higher.", "Direct absorption that is under 1 per μm, but can still matter in a thick piece, begins at the least direct gap of 7.39 eV.", "Some polarisation reaches 1 per μm at 8.04 eV, and at 8.26 eV all of them do, a spread of 0.22 eV. The first polarisation lies at 10° from c and the last at 4° from a, 62° apart.", "Up to 14 eV, the mean ε₂, smoothed, has a peak of 3.3 at 11.7 eV."]}, "run_times": {"this_property": ["HSE06 single point with band energies (44 atoms, 18 k-points, bands at 1 k-point): 31 s on 32 vCPUs (AMD EPYC).", "r²SCAN single point with independent-particle optics, 2 runs (44 atoms, 36 k-points): 22 s (1 k-point for the optics, 106 empty bands) and 9.2 min (152 empty bands) on 16 vCPUs (AMD EPYC).", "Together these used 2.8 vCPU-hours."]}}